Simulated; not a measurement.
{"formula": "C16H17ClN4OS", "space_group": "P-1", "property": "electric field gradients and quadrupole couplings", "method": {"name": "r²SCAN+rVV10", "program": "dft", "known_error": "In our tests on 74 crystals, 83 quadrupole couplings of various elements lay typically 10% from the measured ones, and within 25% four times in five, though small ones can be far off."}, "notes": ["The gradients are for atoms at rest. Vzz is the tensor's principal value of largest size. A coupling is the size of eQVzz/h, for the isotope's tabulated quadrupole moment Q (Stone, IAEA, INDC(NDS)-0833, 2021). A site's number counts its element's sites in the structure's order.", "Our tests had no ²H, and no ¹⁴N in a molecule. Where water or a CH₃, NH₃ or NH₄ group turns, a measured coupling is an average, and can be far smaller.", "The remaining notes are on the crystal's structure and ground state.", "In a crystal of molecules, the gap in r²SCAN+rVV10 was typically 35 to 45% narrower than by G₀W₀ in our tests."], "caution": "Some of these results are doubtful; see the notes after them.", "structure": {"cell": {"a": 5.803, "b": 11.102, "c": 13.603, "alpha": 71.44, "beta": 84.07, "gamma": 84.13}, "sites": [["C", "2i", -0.0084, 0.1329, 0.1937], ["C", "2i", 0.0517, 0.3464, 0.7005], ["C", "2i", 0.0629, 0.3391, 0.8853], ["C", "2i", 0.0721, 0.6088, 0.2117], ["C", "2i", 0.097, 0.4626, 0.2446], ["C", "2i", 0.1447, 0.2911, 0.4177], ["C", "2i", 0.1904, 0.1134, 0.1274], ["C", "2i", 0.2253, 0.399, 0.3419], ["C", "2i", 0.2466, 0.0062, 0.095], ["C", "2i", 0.2363, 0.4159, 0.1615], ["C", "2i", 0.2655, 0.2301, 0.5052], ["C", "2i", 0.3075, 0.2251, 0.1017], ["C", "2i", 0.4014, 0.8914, 0.6793], ["C", "2i", 0.4313, 0.4447, 0.3552], ["C", "2i", 0.4463, 0.6146, 0.5576], ["C", "2i", 0.4697, 0.2779, 0.5164], ["H", "2i", -0.0137, 0.254, 0.4077], ["H", "2i", 0.0751, 0.5736, 0.7426], ["H", "2i", 0.0601, 0.2427, 0.722], ["H", "2i", 0.0353, 0.615, 0.3715], ["H", "2i", 0.0277, 0.6364, 0.0483], ["H", "2i", 0.0883, 0.2355, 0.9071], ["H", "2i", 0.2339, 0.3775, 0.871], ["H", "2i", 0.2304, 0.3742, 0.6849], ["H", "2i", 0.1995, 0.148, 0.5649], ["H", "2i", 0.2453, 0.6448, 0.1934], ["H", "2i", 0.3168, 0.8959, 0.6102], ["H", "2i", 0.2883, 0.5777, 0.5469], ["H", "2i", 0.4365, 0.7922, 0.7248], ["H", "2i", 0.4183, 0.7989, 0.9974], ["H", "2i", 0.459, 0.6493, 0.976], ["H", "2i", 0.4966, 0.528, 0.2967], ["H", "2i", 0.4384, 0.0603, 0.343], ["O", "2i", 0.3999, 0.4692, 0.1074], ["N", "2i", -0.0164, 0.2425, 0.2116], ["N", "2i", 0.1785, 0.3005, 0.1548], ["N", "2i", 0.2862, 0.9145, 0.0708], ["N", "2i", 0.5003, 0.2593, 0.0424], ["S", "2i", 0.221, 0.9738, 0.7574], ["Cl", "2i", 0.3758, 0.7976, 0.3747]], "relaxed_in": "r²SCAN+rVV10", "starting_structure": "a measured one from the Crystallography Open Database"}, "values": {"sites": {"C1": {"Vzz_1e21_V_per_m2": 1.56, "asymmetry": 0.54}, "C2": {"Vzz_1e21_V_per_m2": 0.56, "asymmetry": 0.29}, "C3": {"Vzz_1e21_V_per_m2": 0.53, "asymmetry": 0.65}, "C4": {"Vzz_1e21_V_per_m2": 0.91, "asymmetry": 0.72}, "C5": {"Vzz_1e21_V_per_m2": -1.35, "asymmetry": 0.56}, "C6": {"Vzz_1e21_V_per_m2": 2.9, "asymmetry": 0.03}, "C7": {"Vzz_1e21_V_per_m2": -2.01, "asymmetry": 0.54}, "C8": {"Vzz_1e21_V_per_m2": 2.48, "asymmetry": 0.56}, "C9": {"Vzz_1e21_V_per_m2": -3.47, "asymmetry": 0.02}, "C10": {"Vzz_1e21_V_per_m2": 3.58, "asymmetry": 0.95}, "C11": {"Vzz_1e21_V_per_m2": 2.61, "asymmetry": 0.24}, "C12": {"Vzz_1e21_V_per_m2": -2.28, "asymmetry": 0.32}, "C13": {"Vzz_1e21_V_per_m2": 2.91, "asymmetry": 0.1}, "C14": {"Vzz_1e21_V_per_m2": 2.82, "asymmetry": 0.06}, "C15": {"Vzz_1e21_V_per_m2": 2.55, "asymmetry": 0.24}, "C16": {"Vzz_1e21_V_per_m2": -3.56, "asymmetry": 0.73}, "H1": {"Vzz_1e21_V_per_m2": 2.87, "asymmetry": 0.07, "isotope": "2H", "quadrupole_coupling_size_MHz": 0.198, "highest_NQR_line_MHz": 0.152}, "H2": {"Vzz_1e21_V_per_m2": 2.65, "asymmetry": 0.01, "isotope": "2H", "quadrupole_coupling_size_MHz": 0.183, "highest_NQR_line_MHz": 0.138}, "H3": {"Vzz_1e21_V_per_m2": 2.8, "asymmetry": 0.03, "isotope": "2H", "quadrupole_coupling_size_MHz": 0.193, "highest_NQR_line_MHz": 0.146}, "H4": {"Vzz_1e21_V_per_m2": 2.82, "asymmetry": 0.02, "isotope": "2H", "quadrupole_coupling_size_MHz": 0.195, "highest_NQR_line_MHz": 0.147}, "H5": {"Vzz_1e21_V_per_m2": 2.79, "asymmetry": 0.03, "isotope": "2H", "quadrupole_coupling_size_MHz": 0.193, "highest_NQR_line_MHz": 0.146}, "H6": {"Vzz_1e21_V_per_m2": 2.79, "asymmetry": 0.03, "isotope": "2H", "quadrupole_coupling_size_MHz": 0.193, "highest_NQR_line_MHz": 0.146}, "H7": {"Vzz_1e21_V_per_m2": 2.75, "asymmetry": 0.04, "isotope": "2H", "quadrupole_coupling_size_MHz": 0.19, "highest_NQR_line_MHz": 0.144}, "H8": {"Vzz_1e21_V_per_m2": 2.84, "asymmetry": 0.03, "isotope": "2H", "quadrupole_coupling_size_MHz": 0.196, "highest_NQR_line_MHz": 0.148}, "H9": {"Vzz_1e21_V_per_m2": 2.84, "asymmetry": 0.07, "isotope": "2H", "quadrupole_coupling_size_MHz": 0.196, "highest_NQR_line_MHz": 0.15}, "H10": {"Vzz_1e21_V_per_m2": 2.69, "asymmetry": 0.02, "isotope": "2H", "quadrupole_coupling_size_MHz": 0.186, "highest_NQR_line_MHz": 0.14}, "H11": {"Vzz_1e21_V_per_m2": 2.83, "asymmetry": 0.03, "isotope": "2H", "quadrupole_coupling_size_MHz": 0.195, "highest_NQR_line_MHz": 0.148}, "H12": {"Vzz_1e21_V_per_m2": 2.87, "asymmetry": 0.07, "isotope": "2H", "quadrupole_coupling_size_MHz": 0.198, "highest_NQR_line_MHz": 0.152}, "H13": {"Vzz_1e21_V_per_m2": 2.81, "asymmetry": 0.04, "isotope": "2H", "quadrupole_coupling_size_MHz": 0.194, "highest_NQR_line_MHz": 0.147}, "H14": {"Vzz_1e21_V_per_m2": 3.02, "asymmetry": 0.2, "isotope": "2H", "quadrupole_coupling_size_MHz": 0.209, "highest_NQR_line_MHz": 0.167}, "H15": {"Vzz_1e21_V_per_m2": 3.44, "asymmetry": 0.16, "isotope": "2H", "quadrupole_coupling_size_MHz": 0.238, "highest_NQR_line_MHz": 0.188}, "H16": {"Vzz_1e21_V_per_m2": 2.88, "asymmetry": 0.07, "isotope": "2H", "quadrupole_coupling_size_MHz": 0.199, "highest_NQR_line_MHz": 0.153}, "H17": {"Vzz_1e21_V_per_m2": 2.82, "asymmetry": 0.04, "isotope": "2H", "quadrupole_coupling_size_MHz": 0.195, "highest_NQR_line_MHz": 0.148}, "O": {"Vzz_1e21_V_per_m2": -15.4, "asymmetry": 0.04, "isotope": "17O", "quadrupole_coupling_size_MHz": 9.55, "highest_NQR_line_MHz": 2.86}, "N1": {"Vzz_1e21_V_per_m2": 10.1, "asymmetry": 0.49, "isotope": "14N", "quadrupole_coupling_size_MHz": 4.98, "highest_NQR_line_MHz": 4.35}, "N2": {"Vzz_1e21_V_per_m2": -8.03, "asymmetry": 0.42, "isotope": "14N", "quadrupole_coupling_size_MHz": 3.97, "highest_NQR_line_MHz": 3.39}, "N3": {"Vzz_1e21_V_per_m2": -6.86, "asymmetry": 0.56, "isotope": "14N", "quadrupole_coupling_size_MHz": 3.39, "highest_NQR_line_MHz": 3.02}, "N4": {"Vzz_1e21_V_per_m2": -7.01, "asymmetry": 0.53, "isotope": "14N", "quadrupole_coupling_size_MHz": 3.46, "highest_NQR_line_MHz": 3.06}, "S": {"Vzz_1e21_V_per_m2": -23.3, "asymmetry": 0.8, "isotope": "33S", "quadrupole_coupling_size_MHz": 39.2, "highest_NQR_line_MHz": 21.6}, "Cl": {"Vzz_1e21_V_per_m2": 34.7, "asymmetry": 0.14, "Vzz_axis": "towards a neighbouring C", "isotope": "35Cl", "quadrupole_coupling_size_MHz": 68.6, "highest_NQR_line_MHz": 34.4}}}, "ground_state": {"method": "r²SCAN+rVV10", "program": "dft", "energy_above_hull_meV_per_atom": 247, "magnetic_order": "none"}, "notes_on_the_results": {"notes": ["By Löwdin's projections, Cl's p orbital along the axis of Vzz holds 1.28 electrons, and the two across it 1.94 each on average. These counts move charge from anions to cations, so they compare only between sites with like neighbours, and to about 0.03 electron. In our tests such counts followed large changes of a gradient, but not always those of about 10%.", "Where the asymmetry is near 1, Vzz's sign and axis say little.", "The remaining notes are on the crystal's structure and ground state.", "Its volume ends 7% smaller than in the measured structure from which it began. The calculation leaves out thermal and zero-point expansion."]}, "run_times": {"this_property": ["r²SCAN+rVV10 single point with electric field gradients (80 atoms, 60 k-points): 27 s on 16 vCPUs (AMD EPYC).", "r²SCAN+rVV10 single point (80 atoms, 60 k-points): 79 s on 16 vCPUs (Intel Xeon).", "Together these used 28 vCPU-minutes."]}}